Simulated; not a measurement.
{"formula": "C7H5N3O2", "space_group": "P-1", "property": "refractive index and optical absorption", "method": {"name": "r²SCAN+rVV10 by independent particles, moved to HSE06's gap, without excitons, local fields, phonons or spin–orbit coupling", "program": "dft", "known_error": "In our tests on three crystals of molecules or rare-gas atoms the refractive index was 6 to 9% too high, partly because their relaxed cells are denser than the measured ones."}, "notes": ["Local fields, which are strong in a molecule or a molecular ion, would lower the index most along its bonds, and can halve the birefringence, though they hardly changed a carbonate's.", "The onsets rest on HSE06's gap, which is too narrow in such crystals, and leave out excitons, which lower a real edge and so take back much of that error, or reverse it. In our two tests, that gap lay 0.3 and 0.4 eV above the measured edge of absorption.", "Coordinates of k are in the reciprocal axes of the conventional cell.", "The remaining notes are on the crystal's structure and ground state.", "In a crystal of molecules, the gap in r²SCAN+rVV10 was typically 35 to 45% narrower than by G₀W₀ in our tests."], "structure": {"cell": {"a": 3.624, "b": 6.349, "c": 15.094, "alpha": 80.64, "beta": 83.38, "gamma": 83.84}, "sites": [["C", "2i", 0.1135, 0.4406, 0.2839], ["C", "2i", 0.1814, 0.5336, 0.1946], ["C", "2i", 0.18, 0.547, 0.353], ["C", "2i", 0.3169, 0.7356, 0.1744], ["C", "2i", 0.3163, 0.7484, 0.3322], ["C", "2i", 0.3856, 0.8441, 0.2428], ["C", "2i", 0.3944, 0.8624, 0.4048], ["H", "2i", 0.005, 0.2849, 0.2996], ["H", "2i", 0.1283, 0.4503, 0.1409], ["H", "2i", 0.1283, 0.4743, 0.4227], ["H", "2i", 0.3565, 0.8547, 0.5334], ["H", "2i", 0.4938, 0.9998, 0.2268], ["O", "2i", 0.284, 0.7718, 0.4868], ["O", "2i", 0.4474, 0.9706, 0.6109], ["N", "2i", 0.2169, 0.7065, 0.9607], ["N", "2i", 0.2956, 0.7605, 0.0234], ["N", "2i", 0.397, 0.8388, 0.0847]], "relaxed_in": "r²SCAN+rVV10", "starting_structure": "a measured one from the Crystallography Open Database"}, "values": {"refractive_index_at_long_wavelengths": 1.86, "electronic_permittivity": 3.48, "refractive_index_at_589_nm": 1.94, "refractive_index_at_589_nm_by_polarisation": {"at 32° from a": 1.5, "at 36° from b": 1.93, "at 17° from c": 2.31}, "birefringence_at_long_wavelengths": 0.711, "birefringence_at_589_nm": 0.809, "abbe_number": 15, "onset_of_direct_absorption_at_1_per_μm_eV": 3.52, "onset_above_band_gap_eV": 0.07, "onset_of_direct_absorption_at_10_per_μm_eV": 3.69, "direct_absorption_at_589_nm_per_μm": 0, "efficiency_of_an_ideal_solar_cell_0.5_μm_thick_by_direct_absorption_percent": 1.2}, "ground_state": {"method": "r²SCAN+rVV10", "program": "dft", "energy_above_hull_meV_per_atom": 315, "magnetic_order": "none"}, "notes_on_the_results": {"notes": ["Every transition is moved up by 0.71 eV, which makes the least direct gap 3.45 eV, as in HSE06. That is also its band gap.", "The transition across r²SCAN+rVV10's least direct gap, at the zone-boundary point k = (0, 0.5, 0.5), is forbidden or nearly so: its Kane energy 2|p|²/m is under 0.01 eV. The first transition at that point whose mean Kane energy is 1 eV or more lies 1.32 eV higher.", "Some polarisation reaches 1 per μm at 3.49 eV, and at 4.02 eV all of them do, a spread of 0.53 eV. The first polarisation lies at 44° from b and the last at 34° from a, 79° apart.", "Up to 10 eV, the mean ε₂, smoothed by 0.1 eV, has 5 peaks, of which the lowest in energy and the most prominent are 1.1 at 3.8 eV, 10 at 5.0 eV, 2.1 at 5.9 eV and 3.8 at 6.8 eV.", "The remaining notes are on the crystal's structure and ground state.", "Its volume ends 7% smaller than in the measured structure from which it began. The calculation leaves out thermal and zero-point expansion."]}, "run_times": {"this_property": ["HSE06 single point with band energies (34 atoms, 30 k-points, bands at 7 k-points): 20 s on 16 vCPUs (AMD EPYC).", "r²SCAN+rVV10 single point with independent-particle optics (34 atoms, 56 k-points, 28-point k-mesh for the optics, 143 bands, k·p interpolation between the k-points): 24 s on 16 vCPUs (AMD EPYC).", "r²SCAN+rVV10 single point with independent-particle optics (34 atoms, 56 k-points, 1 k-point for the optics, 48 empty bands): 18 s on 16 vCPUs (AMD EPYC).", "Together these used 17 vCPU-minutes."]}}